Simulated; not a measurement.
{"formula": "GdB3O6", "space_group": "C2/c", "property": "lattice thermal conductivity", "of": {"temperature_K": 600}, "method": {"name": "the phonons' Boltzmann equation with three-phonon, four-phonon and isotope scattering but none by spins, and wave-like tunnelling between branches, on forces from r²SCAN", "program": "The DFT code, phono3py 4.13 and FourPhonon 1.3, with our own scripts for the force constants", "known_error": "In our test of r²SCAN near 300 K on 7 crystals with such strongly damped phonons, it was typically a factor of 1.4 from the measured value, and mostly too low. None of those was a metal or a magnet, or held hydrogen."}, "notes": ["The conductivity is a mean over directions, for the perfect lattice as it is at 0 K, whether or not that survives to this temperature.", "The force constants were fitted to the forces in 70 randomly displaced supercells, with Born charges found by perturbation theory with PBEsol, on the crystal as relaxed in that.", "The forces are those of the ferromagnetic state that was calculated, at 0 K. Heat that the spins carry is left out, and so is their scattering of phonons. That scattering would lower the lattice's part, above all where the spins are disordered. In our test at 300 K, MnF₂, MnO and MnTe, and NiO and Fe₂O₃ with a U, came out at 0.7 to 1.4 times their measured conductivities, but Cr₂O₃ at 3.4 times.", "The strongest bonds set the cubic forces' share, which says little of a loosely held atom.", "The carriers' medians are weighted by the heat that each mode carries, and that of the free path needn't be the product of the other two. These medians follow whichever modes still carry the heat, so more scattering can raise them.", "The carriers' speed along a direction is only its part that way, and the figures that name no direction are of the mean.", "Branches are counted from the lowest at each wavevector.", "The phonons' mesh has 350 wavevectors, and a listed mode's share of the heat is that of all its equivalent wavevectors together. The modes nearest Γ also stand for the longer waves that the mesh misses, so their shares, and those of the lowest frequencies, depend on the mesh. The four-phonon rates are sampled at random, so the lifetime and share of a mode that is scattered mostly that way can be far off.", "Tunnelling between branches is in the conductivity, and is left out of the shares of the heat and of the medians.", "An element's sites are numbered in the order in which the structure lists them.", "The heat capacity and the diffusivity too are the vibrations' alone.", "Wavevectors q are in the reciprocal axes of the conventional cell.", "The remaining notes are on the crystal's structure and ground state.", "The gap in r²SCAN is typically 20 to 30% too narrow, by our tests.", "r²SCAN can choose the wrong magnetic order, or give one to a crystal that really has none."], "caution": "Some of these results are doubtful; see the notes after them.", "values": {"conductivity_W_per_m_K": 2.8, "conductivity_by_axis_W_per_m_K": {"a": 3.6, "b": 1.5, "c": 1.4}, "principal_conductivities_W_per_m_K": [1.4, 1.5, 5.5], "isotopically_pure_conductivity_W_per_m_K": 2.8, "conductivity_in_100_nm_grains_W_per_m_K": 2.7, "conductivity_by_axis_within_one_100_nm_grain_W_per_m_K": {"a": 3.5, "b": 1.4, "c": 1.3}, "frequency_below_which_heat_is_carried_in_100_nm_grains_cm-1": {"50%": 285, "90%": 868}, "percent_of_heat_by_the_lowest_three_branches_in_100_nm_grains": 35, "lattice_thermal_diffusivity_mm2_per_s": 0.81, "isochoric_heat_capacity_MJ_per_m3_K": 3.43, "heat_carriers": {"median_free_path_nm": 1.5, "median_speed_km_per_s": 3.3, "median_lifetime_ps": 0.53, "percent_of_heat_capacity_that_carries_half_the_heat": 7.0}, "heat_carriers_along_the_best_direction": {"median_speed_km_per_s": 3.1, "median_lifetime_ps": 0.43, "percent_of_heat_capacity_that_carries_half_the_heat": 6.4}, "heat_carriers_along_the_worst_direction": {"median_speed_km_per_s": 2.4, "median_lifetime_ps": 1.6, "percent_of_heat_capacity_that_carries_half_the_heat": 0.53}, "frequency_below_which_heat_is_carried_cm-1": {"50%": 246, "90%": 862}, "percent_of_heat_by_frequency_cm-1": {"0 to 200": 46, "200 to 400": 11, "400 to 600": 12, "600 to 800": 17, "800 to 1000": 9, "1000 to 1200": 2, "over 1200": 4}, "percent_of_heat_by_branch": {"1": 11, "2": 16, "3": 11, "4": 2, "5": 2, "6": 1, "7 to 60": 57}, "modes_that_carry_the_most_heat": [{"branch": 3, "at": "q = (1/5, 0, −1/7)", "equivalent_wavevectors": 2, "frequency_cm-1": 49, "speed_km_per_s": 5.7, "lifetime_ps": 5.6, "percent_of_heat": 2.0}, {"branch": 3, "at": "q = (0, 0, 1/7)", "equivalent_wavevectors": 2, "frequency_cm-1": 64, "speed_km_per_s": 6.6, "lifetime_ps": 3.8, "percent_of_heat": 1.9}, {"branch": 2, "at": "q = (0, 0, 1/7)", "equivalent_wavevectors": 2, "frequency_cm-1": 42, "speed_km_per_s": 4.9, "lifetime_ps": 6.8, "percent_of_heat": 1.8}, {"branch": 2, "at": "q = (1/5, 1/5, 0)", "equivalent_wavevectors": 4, "frequency_cm-1": 47, "speed_km_per_s": 3.5, "lifetime_ps": 6.2, "percent_of_heat": 1.4}, {"branch": 2, "at": "q = (1/5, 0, −1/7)", "equivalent_wavevectors": 2, "frequency_cm-1": 29, "speed_km_per_s": 3.8, "lifetime_ps": 7.9, "percent_of_heat": 1.2}, {"branch": 3, "at": "q = (1/5, 0, 0)", "equivalent_wavevectors": 2, "frequency_cm-1": 67, "speed_km_per_s": 6.8, "lifetime_ps": 2.2, "percent_of_heat": 1.1}, {"branch": 3, "at": "q = (1/5, 1/5, −1/7)", "equivalent_wavevectors": 4, "frequency_cm-1": 62, "speed_km_per_s": 5.5, "lifetime_ps": 2.0, "percent_of_heat": 1.1}, {"branch": 2, "at": "q = (1/5, 0, 0)", "equivalent_wavevectors": 2, "frequency_cm-1": 41, "speed_km_per_s": 4.8, "lifetime_ps": 4.0, "percent_of_heat": 1.0}], "heat_capacity_weighted_anharmonic_linewidth_percent_of_frequency": 4.8, "cubic_forces_at_classical_thermal_displacements_percent_of_harmonic": 17, "four_phonon_percent_of_heat_carrying_phonons_scattering": 20, "tunnelling_percent_of_conductivity": 29}, "structure": {"cell": {"a": 9.686, "b": 8.031, "c": 6.251, "beta": 126.31}, "sites": [["Gd", "4e", 0, 0.2021, 0.25], ["B", "4e", 0, 0.7794, 0.25], ["B", "8f", 0.2255, 0.4354, 0.0879], ["O", "8f", 0.1014, 0.3136, -0.0048], ["O", "8f", 0.1048, 0.1106, 0.7079], ["O", "8f", 0.2009, 0.408, 0.5046]], "relaxed_in": "r²SCAN", "starting_structure": "a measured one from the Crystallography Open Database"}, "ground_state": {"method": "r²SCAN", "program": "dft", "energy_above_hull_meV_per_atom": 2, "magnetic_order": "ferromagnetic", "kind_of_order_is_decided_in_this_method": false}, "notes_on_the_results": {"notes": ["The direction of the lowest principal value lies 6° from c.", "The conductivity would be 23% higher without four-phonon scattering, and unchanged in the relaxation-time approximation.", "Our own correction for the longest sound waves, which phono3py's mesh samples poorly, gives 6% of the conductivity.", "The grains' walls are taken to scatter every phonon. The conductivity in grains includes 0.80 W/(m K) of tunnelling, which was calculated again with the walls' scattering added to the modes' widths. The values by axis within one grain include tunnelling.", "Tunnelling isn't calculated again for the mean values without four-phonon scattering and with one isotope of each element, but is held at 0.80 W/(m K).", "By the fitted force constants, the lowest optical mode at Γ is 99 cm⁻¹, moving the atoms mostly along c, with 69% of its kinetic energy on Gd and 28% on O (18% on O2); and the lowest mode of the waves that double the cell, at the zone-boundary point q = (1, 0, 0), is 29 cm⁻¹, moving the atoms mostly along a, with 49% of its kinetic energy on O (23% on O2 and 16% on O3) and 46% on Gd. Under 40 cm⁻¹ the fit can be off by tens of cm⁻¹, and can hide a weak instability. A mode can be low because its atoms are heavy, so these shares needn't show which atom is held most loosely. But a separate calculation by frozen waves gave 18 cm⁻¹ for the lowest mode of the waves that double the cell. So at least one of the two calculations is off there, and the conductivity may be too.", "At 600 K its phonons are strongly damped. Heat then also shifts their frequencies, which is left out, and can change the value by a third or more.", "In its harmonic spectrum, by frozen waves, a mode at Γ or on the zone's boundary is too soft, beside the calculation's noise, to be sure of its frequency or that it's real.", "The remaining notes are on the crystal's structure and ground state.", "The magnetic order is undecided, since the lowest states are too close to rank with confidence.", "The gap depends on the order: in r²SCAN and on the same k-points, another state, with opposed spins and no net moment, has a gap that is 0.08 eV wider."]}, "run_times": {"this_property": ["Drawing of randomly displaced supercells: 2 s on 4 vCPUs (AMD EPYC).", "r²SCAN single point, 74 runs (spin-polarised): from 8 s (60 atoms, 4 k-points) to 33 s (100 atoms, 2×2×2 k-mesh) on 16 vCPUs, summing to 24 min.", "PBEsol single point (20 atoms, 45 k-points, spin-polarised): 13 s on 4 vCPUs (AMD EPYC).", "PBEsol single point (20 atoms, 6×6×6 k-mesh, spin-polarised): 12 s on 16 vCPUs (AMD EPYC).", "PBEsol relaxation (20 atoms, 45 k-points, spin-polarised, 6 steps): 9 s on 16 vCPUs (AMD EPYC).", "PBEsol single point with band energies, 3 runs (20 atoms, 6×6×6 k-mesh, spin-polarised): from 14 s (bands at 9 k-points) to 23 s (bands at 118 k-points) on 16 vCPUs, summing to 55 s.", "PBEsol DFPT permittivity and Born charges with their ground state (20 atoms, 45 k-points, further k-points of its own for the field's response, spin-polarised): 28 s on 16 vCPUs (AMD EPYC).", "phono3py and FourPhonon, phonon Boltzmann transport with three-phonon scattering and randomly sampled four-phonon processes, after a fit of force constants to given forces (20 atoms, 350 three-phonon q-points): 11 min on 16 vCPUs (AMD EPYC).", "Together these used 9.7 vCPU-hours."]}}